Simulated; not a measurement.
{"formula": "Cs2Pa2USe6", "space_group": "C2/m", "property": "plasma frequency and Fermi velocity", "method": {"name": "r²SCAN+rVV10", "program": "The DFT code and BoltzTraP2 26.3.1", "known_error": "In our tests on 28 metals, its plasma frequencies missed the measured ones by 13% in the median and were mostly too high, most of all in the magnets Fe and FeSn, at 1.7 and 2.6 times the measured."}, "notes": ["BoltzTraP2 interpolated the bands from 1117 irreducible k-points. The sums over the Fermi surface are at 300 K, without spin–orbit coupling. The plasma frequency is Drude's, unscreened. All electrons are taken to have one mean free path λ, which isn't calculated. Correlations that make electrons heavier are left out.", "In reality an actinide's 5f bands are much changed by spin–orbit coupling and by correlation, which are left out, so these figures are only a rough guide wherever those bands reach the Fermi level.", "These are the figures of the magnetic order that is given, and can change much with that order.", "The remaining notes are on the crystal's structure and ground state.", "Few compounds of Pa have been made, so a missing competing phase is likelier than usual.", "A partly filled 5f shell has several states in r²SCAN, and a calculation can end in one that is up to 0.1 eV per atom above the lowest, with another gap and another ranking of the magnetic orders.", "The ground state's moments on protactinium and uranium are the spins alone, without the orbital moments that spin–orbit coupling brings. The real moments on protactinium and uranium, and their order, may be quite different, or they may vanish.", "r²SCAN puts the filled 5f levels of protactinium and uranium too high and the empty ones too low, which can close a gap, and then makes its magnetic order unreliable.", "r²SCAN+rVV10 can give a metal moments that are too large, or that the real one lacks, and can choose the wrong order."], "caution": "Some of these results are doubtful; see the notes after them.", "values": {"plasma_frequency_eV": 0.43, "rms_fermi_velocity_1e5_m_per_s": 1.09, "resistivity_times_mean_free_path_1e-16_ohm_m2": 336, "lowest_plasma_frequency_eV": 0.32, "highest_plasma_frequency_eV": 0.53, "resistivity_times_mean_free_path_along_best_axis_1e-16_ohm_m2": 219, "resistivity_times_mean_free_path_along_worst_axis_1e-16_ohm_m2": 586, "spin_polarisation_of_current_percent": 100}, "structure": {"cell": {"a": 7.32, "b": 12.63, "c": 8.873, "beta": 105.55}, "sites": [["Cs", "4g", 0, 0.1675, 0], ["Pa", "4h", 0, 0.3369, 0.5], ["U", "2c", 0, 0, 0.5], ["Se", "4i", 0.2728, 0, 0.3076], ["Se", "8j", 0.229, 0.1701, 0.6868]], "relaxed_in": "r²SCAN+rVV10", "starting_structure": "a calculated one from the Alexandria database"}, "ground_state": {"method": "r²SCAN+rVV10", "program": "dft", "energy_above_hull_meV_per_atom": 28, "magnetic_order": "ferromagnetic", "kind_of_order_is_decided_in_this_method": false}, "notes_on_the_results": {"notes": ["The plasma frequency is 0.53 eV along b, 0.43 at 5° from a and 0.32 at 5° from the normal to the ab plane, with a root mean square of 0.43.", "The resistivity times λ is 219 × 10⁻¹⁶ Ω m² along b, 376 at 6° from a and 586 at 6° from the normal to the ab plane, with a harmonic mean of 336.", "The mean plasma frequency is 0.43 eV for the majority spin and 0.00 eV for the minority spin, which add in squares. In these sums the two spins have 0.22 and 0.00 states per eV and atom. With one relaxation time, the current's spin polarisation is 100%, in favour of the majority spin.", "In this method it has few carriers, whose number rests on a slight overlap of the bands, so these figures are only rough.", "The remaining notes are on the crystal's structure and ground state.", "The magnetic order is undecided, since the lowest states are too close to rank with confidence.", "Spin–orbit coupling takes the ground state's density of states at the Fermi level from 0.27 to 0.36 per eV per atom."]}, "run_times": {"this_property": ["r²SCAN+rVV10 single point with band energies, 8 runs (11 atoms, 240 k-points, spin-polarised): from 2.3 min (bands at 320 k-points) to 26 min (bands at 558 k-points) on 16 vCPUs, summing to 60 min.", "BoltzTraP2, band interpolation and Boltzmann transport, 4 runs (11 atoms, 9 bands): from 3 s (63 irreducible k-points) to 10 s (1,117 irreducible k-points) on 4 vCPUs, summing to 21 s.", "Together these used 16 vCPU-hours."]}}